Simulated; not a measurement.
{"title": "A matched pair for the selective deposition of Ru: Ru(EtCp)(NC₄H₄), with BuSH as the inhibitor, on Cu(111) and on SiOCH", "precursor": "Ru(EtCp)(NC₄H₄) [(ethylcyclopentadienyl)(pyrrolyl)ruthenium]", "inhibitor": "BuSH [butanethiol]", "co-reactant": "H₂ [hydrogen]", "series": ["Selective deposition: each precursor, after BuSH [butanethiol], on two surfaces. The first is bare Cu(111), and the second is methylated amorphous SiO₂ (a model of SiOCH), with 2.8 Si–CH₃ and 1.4 OH per nm²", "Selective deposition: Ru(EtCp)(NC₄H₄) [(ethylcyclopentadienyl)(pyrrolyl)ruthenium], after each inhibitor, on two surfaces. The first is bare Cu(111), and the second is methylated amorphous SiO₂ (a model of SiOCH), with 2.8 Si–CH₃ and 1.4 OH per nm²"], "method": "Plane-wave PAW DFT, on periodic slabs. Learned potentials quenched any glass and proposed the poses and paths, and r²SCAN+rVV10 refined the lowest, so it gives the structures, bond lengths and charges. The other functionals' energies are single points on those structures, with hybrids only where the slab has a gap. A lower pose or path may exist, and only a few sorts of first reaction were searched. On a layer those were up to three sorts at what is left of the surface, and one attack on the inhibitor.", "known_errors": "Such calculations failed our test of whether they predict a measured selectivity. A kinetic rule, which we fixed beforehand, turned their energies into a call of growth on one surface, on the other, or with no selectivity. It was right for 22 of 50 published cases (44%), where always saying “no selectivity” is right for 25. Of the 25 selective cases it got 6 and had 3 backwards, and it called 9 of the other 25 selective. Where all the functionals agreed it was right for 19 of 38. On 24 further cases it got 11, as does that same guess. This tests the slabs, the energies and that rule together, and says nothing of any one energy's accuracy. The simpler comparisons of rates that are given here weren't tested themselves, and neither they nor the methods' agreement should be read as a forecast of whether or where a film grows. Each surface is one small, ideal patch, which is taken to stay as it is. A rate is that of the most reactive site that was found, however scarce, so a face with few such sites can seem as reactive as one with many. Steps, grain boundaries, dirt, later reactions, the precursor's decomposition in the gas and the growth of nuclei are left out, so a ratio of first steps' rates isn't a film's selectivity. This method's transition states missed our check against measurements: r²SCAN+rVV10 put 18 of 19, mostly of small molecules on silicon and metals, lower against the gas than experiments do, and was off by 0.38 eV on average (76% of their mean size, or 3.7 decades in a rate at 250 °C), and rev-vdW-DF2 by 0.30 eV (59%). A second check judged r²SCAN+rVV10's mean errors by pass marks that we fixed beforehand. Its measurements are mostly of small molecules, and its desorptions mostly of weakly bound ones, near 200 K. The 55 free-energy barriers to desorption from metals were 22% off, mostly too high, which passes, but is no better than guessing one value for all (rev-vdW-DF2 was 30% off, mostly too low, and misses). Without Au and Ag r²SCAN+rVV10's error is 32%, which would miss. The 31 on bare oxides and graphite were 18% off, which passes (rev-vdW-DF2 was 29% off, and misses). The 20 prefactors of desorption were 1.5 decades off, mostly too high, which only just passes, but is no better than guessing one value for all. The 16 free-energy barriers to a first reaction on metals were 26% off, mostly too low, which misses (rev-vdW-DF2 was 26% off, mostly too low, and misses). The 14 free-energy barriers to a layer's decomposition on metals were 51% off, mostly too high, which misses, and is no better than guessing one value for all (rev-vdW-DF2 was 50% off, and misses). The worst was four times too high, in a perfect layer that left its fragments no free site, and 3 more layers gave no value. The 10 chances that a precursor reacts at a collision were 4.2 decades off, too high in 8, which misses, and is no better than guessing one value for all (rev-vdW-DF2 was 4.0 decades off, too high in 8, and misses). About half of those references are our estimates from the dose that saturates a face, whereas the calculation is for its best site. The 12 chances that H₂ or CH₄ reacts at a collision with a metal were 1.6 decades off, too high in 12, which passes (rev-vdW-DF2 was 1.0 decades off, too high in 10, and passes). The 43 full layers' densities were 27% off, which misses. On metals the outcome was right for 42 of 43 molecules that react on heating, and 18 of 27 that leave whole, which misses. Another 5 of its slowest cases hadn't ended. No rate was checked for a precursor of Mo, Ru or Hf, on a native oxide, or for any precursor on a layer. The SiOCH slab may not be in its lowest form. ", "definitions": "Energies are electronic ones, in eV, with no zero-point term. A binding energy, a top and a reaction energy count from the surface and the molecule apart, and are negative where they lie lower. A reaction's top is its highest saddle, or what stands in for one, and its products may lie higher still. Its barrier is that top above the whole molecule's bound state, as it's given. No barrier was searched between that state and the gas or a path's start, so the desorption barrier is taken as the binding's size. A reaction's values are those of the site where its path was followed, and its product may lie lower at another. A table of the fastest reaction's rates takes each method's own fastest at each temperature. But on a layer each reaction's way in from the gas was followed too, and gives the top where it's the harder step. A layer's loss counts from the intact layer, with any co-reactant apart. It's that of one of the better-held molecules, so a weaker one may go sooner, and the last ones later. A method that has no value for it is given r²SCAN+rVV10's in the fates. Those and the uptakes are a freshly dosed layer's, before any co-reactant. A star marks what is bound to the surface, and ·H a molecule or ligand that has taken up a hydrogen.", "rates": {"about": "Rates are by transition-state theory, from each named method's energies on r²SCAN+rVV10's structures, with a value for each temperature. The spread is the range of the methods' logarithms. rev-vdW-DF2 and optB88-vdW are close kin, so their agreement shows little. Gases are ideal, with their translation, rigid rotation, symmetry number and spin. Calculated vibrations are r²SCAN+rVV10's harmonic ones, of the whole molecule and of the surface's light atoms that it engages. A small imaginary one counts as real, and any under 50 cm⁻¹ is raised to that. Estimated vibrations come from a rule of ours, which turns a gas's rigid motions into soft vibrations and is fitted to calculated ones, so their prefactors are only typical ones. On 919 calculated states, most of them outside that fit, it misses the free energy's thermal part by 12% on average (about 13-fold in a rate at 280 °C), and by far more with bulky ligands, so it's shifted to match a like calculated state where there is one. For a bulky precursor that is bonded or reacting on an insulator's layer, that shift instead comes from fits of ours to how tightly its structure is held, made on about 4,000 calculated states. With each face left out in turn, they miss those states' thermal part by 5% on average (about threefold in a rate at 250 °C). They're less sure in the most crowded states, and at a top that is no saddle. On a conductor's layer the same fits are used, and are less sure, since they were made on insulators. They're corrected there by half of their mean miss on the clean face, for that precursor or else for others. Every site is taken to cover 0.2 nm², to match the calculated one, to ignore its neighbours and to trap each molecule that strikes it while it's empty. Desorption follows from that by detailed balance. “At once” marks a constant over kT/h, about 10¹³ s⁻¹, where this theory fails and no spread is given. A reaction's rate is how fast an unreacted site is converted for good, if that were its only reaction. A product can fall back until its by-product leaves, or until a further step uses it up, which is assumed to take a second. Only the time that a site spends unreacted is counted, so a rate can exceed that step's. A layer's group that leaves as a molecule counts as lost only once it's in the gas. An H atom that splits off an arriving molecule on a metal is assumed not to return. The rate includes the wait for a molecule, so it can't exceed the collisions, and methods that all reach that limit may still differ on the barrier. Tunnelling, other conformers and a weakly bound molecule's free gliding are left out, so the spread isn't the whole error. These are single steps on an ideal face, and not rates of growth.", "celsius": [150, 250, 350], "pressures_Pa": {"precursor": 10, "inhibitor": 100, "co-reactant": 100}}, "surfaces": {"Cu(111)": {"is": "bare Cu(111)", "work_function_eV": {"r²SCAN+rVV10": 4.93}}, "SiOCH": {"is": "methylated amorphous SiO₂ (a model of SiOCH), with 2.8 Si–CH₃ and 1.4 OH per nm²", "note": "This is one patch of 1.5 nm² of one glass, whose sites differ from each other and from other patches'. It has strained small rings, and hollows about 5 Å deep. Its methyls are all on top, where a real low-k film also has them inside, and often pores.", "slab's_band_edges_from_the_vacuum_eV": {"r²SCAN+rVV10": {"highest_filled": -7.73, "lowest_empty": -1.43}, "HSE06-D3(BJ)": {"highest_filled": -8.57, "lowest_empty": -1.24}}}}, "precursor_on_the_clean_surfaces": {"Cu(111)": {"cell": "0.88 nm², 64 atoms before the gas, 4×4 k-points and 510 eV", "doubts": ["Some of these results are doubtful; see the notes after them."], "whole_molecule": {"held_by": "1 bond between its N and the face's Cu", "shortest_distances_Å": {"its N to the face's Cu": 2.03}, "bader_charge_of_the_bound_molecule_e": 0.01, "binding_energy_eV": {"r²SCAN+rVV10": -1.6, "rev-vdW-DF2": -1.3, "optB88-vdW": -1.49, "spread": "0.30 eV (19%)"}, "vibrations": "calculated", "desorption": {"log10_prefactor_per_second_at_250_C": 18.0, "log10_rate_constant_per_second": {"r²SCAN+rVV10": [0.0, 3.5, 5.8], "rev-vdW-DF2": [3.6, 6.4, 8.2], "optB88-vdW": [1.3, 4.5, 6.7], "spread": [3.6, 2.9, 2.4]}}}, "fastest_reaction_by_r²SCAN+rVV10_at_250_C": {"equation": "Ru(EtCp)(NC₄H₄) → C₁₁H₁₂NRu* + H*, by C–H scission", "doubts": ["Some of these results are doubtful; see the notes after them."], "sort": "scission of one of its C–H bonds", "lengths_at_its_top_Å": {"C–H, parting": 1.67}, "bader_charge_of_the_gas's_atoms_at_its_end_e": -0.7, "reaction_energy_eV": {"r²SCAN+rVV10": -1.42, "rev-vdW-DF2": -0.82, "optB88-vdW": -0.88, "spread": "0.60 eV (42%)"}, "vibrations": "calculated and estimated", "log10_prefactor_per_second_at_250_C": 13.7, "notes_on_the_results": {"doubts": ["By r²SCAN+rVV10 at 250 °C its H could return within a second, so its rate holds only if that H is carried off.", "On its path the molecule comes near its periodic image, so the values include that contact.", "Its reaction energy is that of a lower form of the product, to which no way was calculated."]}}, "other_reactions": [{"equation": "Ru(EtCp)(NC₄H₄) → Ru(EtCp)* + NC₄H₄*", "r²SCAN+rVV10": {"reaction_energy_eV": -1.19}, "notes_on_the_results": {"doubts": ["At 250 °C its product mostly falls back."]}}, {"equation": "Ru(EtCp)(NC₄H₄) → Ru(NC₄H₄)* + EtCp*", "doubts": ["Some of these results are doubtful; see the notes after them."], "r²SCAN+rVV10": {"reaction_energy_eV": -0.57}, "notes_on_the_results": {"doubts": ["Its saddle is very loose, or another motion's.", "On its path the molecule comes near its periodic image, so the values include that contact."]}}], "notes_on_the_results": {"doubts": ["The bound molecule comes within 3.0 Å of its periodic image, so its energy includes that contact.", "The lowest pose, at -1.85 eV in r²SCAN+rVV10, has one of the molecule's own bonds open. It isn't taken as the bound molecule, as a reaction's path opens such a bond on its way. That can be easy, and a molecule that settles in that pose is held more firmly, and may face higher barriers, than is given."]}}, "SiOCH": {"cell": "1.45 nm², 109 atoms before the gas, 1×1 k-points and 540 eV", "whole_molecule": {"held_by": "1 hydrogen bond between its N and the face's H", "shortest_distances_Å": {"its N to the face's H": 1.65}, "bader_charge_of_the_bound_molecule_e": 0.07, "binding_energy_eV": {"r²SCAN+rVV10": -1.06, "rev-vdW-DF2": -1.01, "optB88-vdW": -1.28, "HSE06-D3(BJ)": -1.19, "ωB97M-V": -1.08, "spread": "0.27 eV (25%)"}, "vibrations": "calculated", "desorption": {"log10_prefactor_per_second_at_250_C": 18.4, "log10_rate_constant_per_second": {"r²SCAN+rVV10": [7.0, 9.2, 10.6], "rev-vdW-DF2": [7.5, 9.6, 11.0], "optB88-vdW": [4.3, 7.0, 8.9], "HSE06-D3(BJ)": [5.3, 7.8, 9.5], "ωB97M-V": [6.7, 8.9, 10.4], "spread": [3.2, 2.6, 2.1]}}}, "fastest_reaction_by_r²SCAN+rVV10_at_250_C": {"equation": "O–H* + Ru(EtCp)(NC₄H₄) → O–Ru(EtCp)* + pyrrole", "doubts": ["Some of these results are doubtful; see the notes after them."], "sort": "exchange of its NC₄H₄ with the face's O–H", "lengths_at_its_top_Å": {"O–H, parting": 1.63, "H–N, forming": 1.06, "Ru–O, forming": 2.59}, "reaction_energy_with_the_by_product_in_the_gas_eV": {"r²SCAN+rVV10": 1.07, "rev-vdW-DF2": 0.98, "optB88-vdW": 0.75, "HSE06-D3(BJ)": 1.01, "ωB97M-V": 1.13, "spread": "0.38 eV (36%)"}, "the_same_with_the_product_settled_to_a_lower_form_which_the_rates_do_not_use_eV": {"r²SCAN+rVV10": 0.97, "rev-vdW-DF2": 0.88, "optB88-vdW": 0.6, "HSE06-D3(BJ)": 0.91, "ωB97M-V": 1.03, "spread": "0.43 eV (44%)"}, "desorption_barrier_of_the_by_product_eV": {"r²SCAN+rVV10": 1.31, "rev-vdW-DF2": 1.18, "optB88-vdW": 1.32, "HSE06-D3(BJ)": 1.19, "ωB97M-V": 1.22, "spread": "0.14 eV (11%)"}, "vibrations": "calculated", "log10_prefactor_per_second_at_250_C": 12.3, "notes_on_the_results": {"doubts": ["Its rate has the by-product leave before the product takes its settled form. If the two go together, the reaction may last more readily than its rate says, by up to 1.0 decades in r²SCAN+rVV10 at 250 °C."]}}, "other_reactions": [{"equation": "O–H* + Ru(EtCp)(NC₄H₄) → O–Ru(NC₄H₄)* + EtCpH", "r²SCAN+rVV10": {"reaction_energy_with_the_by_product_in_the_gas_eV": 2.3}, "notes_on_the_results": {"doubts": ["A path with a saddle 0.12 eV lower was passed over, for its poorer product or its other stages."]}}]}}, "inhibitor_on_the_clean_surfaces": {"Cu(111)": {"cell": "0.88 nm², 64 atoms before the gas, 4×4 k-points and 510 eV", "whole_molecule": {"held_by": "1 bond between its S and the face's Cu", "shortest_distances_Å": {"its S to the face's Cu": 2.34}, "bader_charge_of_the_bound_molecule_e": 0.05, "binding_energy_eV": {"r²SCAN+rVV10": -1.14, "rev-vdW-DF2": -0.9, "optB88-vdW": -1.0, "spread": "0.24 eV (21%)"}, "vibrations": "calculated", "desorption": {"log10_prefactor_per_second_at_250_C": 17.3, "log10_rate_constant_per_second": {"r²SCAN+rVV10": [4.6, 7.0, 8.7], "rev-vdW-DF2": [7.4, 9.3, 10.6], "optB88-vdW": [6.3, 8.4, 9.9], "spread": [2.8, 2.3, 1.9]}}}, "fastest_reaction_by_r²SCAN+rVV10_at_250_C": {"equation": "BuSH → SBu* + H*, by S–H scission", "doubts": ["Some of these results are doubtful; see the notes after them."], "sort": "scission of its S–H bond", "lengths_at_its_top_Å": {"S–H, parting": 1.67}, "bader_charge_of_the_gas's_atoms_at_its_end_e": -0.68, "reaction_energy_eV": {"r²SCAN+rVV10": -1.89, "rev-vdW-DF2": -1.42, "optB88-vdW": -1.44, "spread": "0.47 eV (25%)"}, "vibrations": "calculated", "log10_prefactor_per_second_at_250_C": 13.1, "notes_on_the_results": {"doubts": ["Its reaction energy is that of a lower form of the product, to which no way was calculated."]}}, "other_reactions": [{"equation": "BuSH → SH* + C₄H₉*", "doubts": ["Some of these results are doubtful; see the notes after them."], "r²SCAN+rVV10": {"reaction_energy_eV": -1.34}, "notes_on_the_results": {"doubts": ["At 250 °C its product mostly falls back.", "Its reaction energy is that of a lower form of the product, to which no way was calculated."]}}]}, "SiOCH": {"cell": "1.45 nm², 109 atoms before the gas, 1×1 k-points and 540 eV", "whole_molecule": {"held_by": "1 hydrogen bond between its S and the face's H and 1 hydrogen bond between its H and the face's O", "shortest_distances_Å": {"its S to the face's H": 2.22, "its H to the face's O": 2.27}, "bader_charge_of_the_bound_molecule_e": 0.06, "binding_energy_eV": {"r²SCAN+rVV10": -0.76, "rev-vdW-DF2": -0.75, "optB88-vdW": -0.96, "HSE06-D3(BJ)": -0.87, "ωB97M-V": -0.77, "spread": "0.21 eV (28%)"}, "vibrations": "calculated", "desorption": {"log10_prefactor_per_second_at_250_C": 16.9, "log10_rate_constant_per_second": {"r²SCAN+rVV10": [9.3, 10.8, 11.7], "rev-vdW-DF2": [9.4, 10.8, 11.8], "optB88-vdW": [6.8, 8.8, 10.1], "HSE06-D3(BJ)": [7.9, 9.6, 10.8], "ωB97M-V": [9.1, 10.6, 11.6], "spread": [2.6, 2.0, 1.7]}}}, "fastest_reaction_by_r²SCAN+rVV10_at_250_C": {"equation": "OH* + BuSH → SBu* + H₂O", "sort": "condensation of its S–H with the face's O–H group", "lengths_at_its_top_Å": {"S–H, parting": 1.76, "Si–O, parting": 1.8, "H–O, forming": 1.11, "Si–S, forming": 2.4}, "reaction_energy_with_the_by_product_in_the_gas_eV": {"r²SCAN+rVV10": 0.29, "rev-vdW-DF2": 0.25, "optB88-vdW": 0.14, "HSE06-D3(BJ)": 0.13, "ωB97M-V": 0.24, "spread": "0.16 eV (55%)"}, "desorption_barrier_of_the_by_product_eV": {"r²SCAN+rVV10": 0.32, "rev-vdW-DF2": 0.26, "optB88-vdW": 0.31, "HSE06-D3(BJ)": 0.26, "ωB97M-V": 0.28, "spread": "0.06 eV (19%)"}, "vibrations": "calculated and estimated", "log10_prefactor_per_second_at_250_C": 11.5}, "other_reactions": [{"equation": "BuSH → SBu* + H*, by S–H scission, opening one of the face's Si–O bonds", "r²SCAN+rVV10": {"reaction_energy_eV": -0.4}, "notes_on_the_results": {"doubts": ["At 250 °C its product mostly falls back."]}}]}}, "inhibitor_layers": {"Cu(111)": {"form": "a layer of C₄H₉S from BuSH, held by S–Cu bonds (BuSH → C₄H₉S* + ½ H₂)", "molecules_in_the_cell": 9, "molecules_per_nm2": 6.1, "height_Å": 7.9, "bonds_to_the_face": {"S–Cu": {"for_each_molecule": 3.0, "mean_Å": 2.31}}, "share_of_the_face_hidden_from_above": 0.97, "widest_opening_from_above_Å": 0.4, "widest_opening_with_one_missing_Å": 2.2, "energy_of_adding_the_first_eV": {"r²SCAN+rVV10": -1.59, "rev-vdW-DF2": -1.2, "optB88-vdW": -1.23, "spread": "0.39 eV (25%)"}, "loss_by_heat": {"equation": "C₄H₉S* → C₄H₉* + S*", "doubts": ["Some of these results are doubtful; see the notes after them."], "reaction_energy_eV": {"r²SCAN+rVV10": 1.39, "rev-vdW-DF2": 1.29, "optB88-vdW": 1.25, "spread": "0.14 eV (10%)"}, "vibrations": "calculated and estimated", "log10_rate_of_crossing_its_top_per_molecule_per_second": {"r²SCAN+rVV10": [-5.1, -1.6, 0.7], "rev-vdW-DF2": [-3.7, -0.5, 1.7], "optB88-vdW": [-3.4, -0.3, 1.9], "spread": [1.7, 1.3, 1.2]}, "notes_on_the_results": {"doubts": ["By r²SCAN+rVV10 at 250 °C its product mostly falls back, so its rate of crossing is an upper limit on its decomposing by this path.", "In C₄H₉S* → C₄H₉* + S* nothing was followed to the gas. Its products lie where the path ended, which may be far above their lowest places. So the molecule may decompose nearly as fast as it crosses that top."]}}, "loss_by_H₂": {"equation": "C₄H₉S* + H₂ → BuSH + H*", "reaction_energy_with_the_by_product_in_the_gas_eV": {"r²SCAN+rVV10": 1.69, "rev-vdW-DF2": 1.47, "optB88-vdW": 1.7, "spread": "0.23 eV (14%)"}, "the_same_with_the_product_settled_to_a_lower_form_which_the_rates_do_not_use_eV": {"r²SCAN+rVV10": 1.4, "rev-vdW-DF2": 1.22, "optB88-vdW": 1.45, "spread": "0.23 eV (16%)"}, "vibrations": "calculated", "notes_on_the_results": {"doubts": ["This is of H₂'s binding. No bound state of the whole molecule was found."]}}}, "SiOCH": {"no_layer": "No layer was built, since by r²SCAN+rVV10 the whole molecule leaves within a second even at 100 °C, and no reaction that was found would leave a lasting product within an hour at 1 kPa and up to 400 °C."}}, "precursor_on_a_full_layer": {"Cu(111)": {"note": "These take the layer as given, though r²SCAN+rVV10 doesn't show it to stay at 350 °C.", "cell": "1.48 nm², with 234 atoms in the slab and its layer, 2×2 k-points and a cutoff of 510 eV", "not_searched": ["The clean face's reaction Ru(EtCp)(NC₄H₄) → Ru(NC₄H₄)* + EtCp* wasn't searched here.", "The products of scission of its Ru–NC₄H₄ bond didn't keep their bonds as DFT relaxed them."], "whole_molecule": {"held_by": "no bond or hydrogen bond, going by distances", "shortest_distances_Å": {"its N to an inhibitor's H": 2.47}, "height_of_its_Ru_above_the_undisturbed_layer's_highest_heavy_atom_Å": 4.5, "bader_charge_of_the_bound_molecule_e": 0.0, "binding_energy_eV": {"r²SCAN+rVV10": -0.39, "rev-vdW-DF2": -0.37, "optB88-vdW": -0.57, "spread": "0.20 eV (51%)"}, "vibrations": "estimated", "desorption": {"log10_rate_constant_per_second": {"r²SCAN+rVV10": ["at once", "at once", "at once"], "rev-vdW-DF2": ["at once", "at once", "at once"], "optB88-vdW": [12.5, "at once", "at once"]}}}}}, "precursor_on_a_layer_with_one_molecule_missing": {"Cu(111)": {"note": "These take the layer as given, though r²SCAN+rVV10 doesn't show it to stay at 350 °C.", "cell": "1.48 nm², with 220 atoms in the slab and its layer, 2×2 k-points and a cutoff of 510 eV", "not_searched": ["The clean face's reaction Ru(EtCp)(NC₄H₄) → Ru(NC₄H₄)* + EtCp* wasn't searched here.", "The products of scission of its Ru–NC₄H₄ bond didn't keep their bonds as DFT relaxed them."], "whole_molecule": {"held_by": "no bond or hydrogen bond, going by distances", "shortest_distances_Å": {"its H to an inhibitor's H": 2.17}, "height_of_its_Ru_above_the_undisturbed_layer's_highest_heavy_atom_Å": 2.4, "bader_charge_of_the_bound_molecule_e": 0.0, "binding_energy_eV": {"r²SCAN+rVV10": -0.62, "rev-vdW-DF2": -0.54, "optB88-vdW": -0.86, "spread": "0.32 eV (52%)"}, "vibrations": "estimated", "desorption": {"log10_rate_constant_per_second": {"r²SCAN+rVV10": [11.9, "at once", "at once"], "rev-vdW-DF2": [12.9, "at once", "at once"], "optB88-vdW": [9.1, 10.8, 11.9], "spread": [3.8, null, null]}}}, "fastest_reaction_by_r²SCAN+rVV10_at_250_C": {"equation": "[C₄H₉S]* + Ru(EtCp)(NC₄H₄) → EtCp* + [C₄H₉S]Ru(NC₄H₄), where the inhibitor's group is in square brackets", "doubts": ["Some of these results are doubtful; see the notes after them."], "sort": "an attack at the S that anchors the inhibitor, with a ligand going to the face's Cu", "lengths_at_its_top_Å": {"Ru–C, parting": 2.23, "Ru–S, forming": 2.41}, "reaction_energy_with_the_by_product_in_the_gas_eV": {"r²SCAN+rVV10": 2.67, "rev-vdW-DF2": 2.67, "optB88-vdW": 2.67, "spread": "0.00 eV (0%)"}, "vibrations": "estimated", "log10_prefactor_per_second_at_250_C": 10.3, "notes_on_the_results": {"doubts": ["Its saddle wasn't followed down to the reactants and the products.", "In the learned potential its products didn't keep the equation's bonds while they lay together on the surface, so only their energy apart is given.", "Other bonds changed too, or an inhibitor was pushed up, and the energies include that."]}}, "other_reactions": [{"equation": "Ru(EtCp)(NC₄H₄) → C₁₁H₁₂NRu* + H*, by C–H scission", "r²SCAN+rVV10": {"reaction_energy_eV": 1.56}}]}}, "comparison": {"about": "These are calculated steps on ideal slabs, and no forecast of whether or where a film grows, even where the methods agree. A rule that we built on such steps called 22 of 50 published cases of selective deposition rightly (44%), where always saying “no selectivity” gets 25. What follows comes from the same states as the rates above. The precursor's uptake is how often an empty site gains it for at least a second. Where the bound molecule stays that long, every collision is assumed to count, less any that a calculated saddle before that state turns back. Otherwise it's the collisions times the chance of its likeliest reaction that leaves its central atom there. It has a range where a product can fall back or carry that atom off, or where the whole molecule, if it ignored its neighbours, would fill most sites but leaves within a second, as the further step that uses that state up takes a second or no time. Where r²SCAN+rVV10 has a by-product leave within that second, its calculated exit is the further step, and gives no range. By our own criterion the inhibitor stays where a lone molecule takes the layer's form within 100 s at 100 Pa, and then can't return to the gas within a second. A form that loses an H to a metal, or an acidic one to a bare metallic nitride's N or a metal's adsorbed O (whose hop to the metal is assumed), stays instead unless it's over 0.2 eV uphill in free energy, with that H adsorbed or gone as H₂ at 0.1 Pa, and always where we lack the H's energy. The layer is then taken to be complete, unless heat removes one of its molecules, or takes one over the top of a scission on a metal (other than a β hydrogen's), within a second, which may only thin it, and the precursor then has no rate. Nor has it where a form that wouldn't last crosses such a top, or loses one of two fragments other than H, sooner than it returns to the gas. Otherwise, where no form stays the surface is taken to be clean, though a few molecules may still break there, and where only another form does, whose layer wasn't calculated, the precursor has no rate. A layer is full by our own cut-off on what a further molecule gains, and a missing molecule's site is as it was before the inhibitor came. Further bonds, cross-links and reactions of a molecule's leftover ligands are left out, and only a few sorts of loss were searched. A form that has given off a by-product is assumed not to return, though on a hydroxylated oxide it might, by taking a neighbouring OH's proton.", "the_inhibitor's_fate": {"Cu(111)": {"r²SCAN+rVV10": ["stays", "stays", "may decompose"], "rev-vdW-DF2": ["stays", "stays", "may decompose"], "optB88-vdW": ["stays", "stays", "thins or decomposes"]}, "SiOCH": {"r²SCAN+rVV10": ["reacts too slowly to stay", "reacts too slowly to stay", "reacts too slowly to stay"], "rev-vdW-DF2": ["reacts too slowly to stay", "reacts too slowly to stay", "reacts too slowly to stay"], "optB88-vdW": ["reacts too slowly to stay", "reacts too slowly to stay", "reacts too slowly to stay"], "HSE06-D3(BJ)": ["reacts too slowly to stay", "reacts too slowly to stay", "reacts too slowly to stay"], "ωB97M-V": ["reacts too slowly to stay", "reacts too slowly to stay", "reacts too slowly to stay"]}}, "log10_of_the_precursor's_uptake_on_Cu(111)_over_that_on_SiOCH": {"without the inhibitor": {"r²SCAN+rVV10": [13.9, "8.4 to 11.4", 6.5], "rev-vdW-DF2": ["3.6 to 12.8", "2.2 to 4.7", "1.4 to 3.4"], "optB88-vdW": ["2.9 to 10.0", "0.7 to 4.6", "0.0 to 3.3"], "spread": [11.0, 7.7, 6.5]}}, "at_250_C": {"the inhibitor": "By r²SCAN+rVV10, on Cu(111) the inhibitor stays, and on SiOCH it reacts too slowly to stay. On Cu(111) heat breaks up a better-held molecule of the layer in very roughly 10^2 s (C₄H₉S* → C₄H₉* + S*, +1.4 eV), though its fragments lie so high, where its path ended, that they would nearly always rejoin. What that leaves can differ from the calculated gap.", "without the inhibitor": "By r²SCAN+rVV10, on Cu(111) the precursor is taken up by reacting (Ru(EtCp)(NC₄H₄) → C₁₁H₁₂NRu* + H*, by C–H scission), at about 10^1 s⁻¹, or at about 10^4 s⁻¹ if the whole molecule, which fills most sites but leaves within a second, is used up at once. On Cu(111) that holds only if the H that it loses doesn't return. On SiOCH the precursor is taken up by reacting (O–H* + Ru(EtCp)(NC₄H₄) → O–Ru(EtCp)* + pyrrole), at about 10^-7 s⁻¹. On SiOCH that reaction may have an easier way than the one that is given, so the rate may be too low. Its calculated uptake is at least tenfold faster on Cu(111) by r²SCAN+rVV10 and rev-vdW-DF2, but left undecided between the two by optB88-vdW."}}, "run_times": {"about": "Measured hours of all the calculations that this pair draws on, most of which other records share. A card is a GPU.", "programs": ["dft", "dft", "PET-MAD-S 1.6.0", "dft-python", "simple-dftd3 1.7"], "r²SCAN+rVV10": {"core_hours": 2201.3, "card_hours": 0.07}, "rev-vdW-DF2": {"core_hours": 261.13}, "optB88-vdW": {"core_hours": 261.7}, "HSE06-D3(BJ)": {"core_hours": 26.02, "card_hours": 0.04}, "ωB97M-V": {"core_hours": 106.27, "card_hours": 0.07}, "searches, and other runs": {"core_hours": 877.36, "card_hours": 0.26}}}